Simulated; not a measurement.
{"formula": "AgInW2O8", "space_group": "C2/c", "property": "spin–orbit splittings at the band edges", "method": {"name": "r²SCAN with spin–orbit coupling", "program": "dft", "known_error": "In our tests on 11 semiconductors with no atom heavier than tellurium, r²SCAN's split-off energies were typically 5% under the measured ones (in Carrier and Wei, arXiv:cond-mat/0403409), while its gaps are usually too narrow, and its spin splittings have had only one test against measurement (Sakano et al., arXiv:1205.3005)."}, "notes": ["The bands, and so the gap, were made self-consistent with spin–orbit coupling, with no atom moved.", "The crystal has an inversion, which with time reversal keeps every level twofold, so no band's spins are split.", "Coordinates of k are in the reciprocal axes of the conventional cell.", "The remaining notes are on the crystal's structure and ground state.", "r²SCAN puts Cu's and Ag's filled d levels too high, so such a compound's gap is typically 0.8 to 1.5 eV too narrow, and can close."], "values": {"r²SCAN_gap_without_the_coupling_eV": 2.21, "r²SCAN_gap_with_the_coupling_eV": 2.15, "valence_top_at": "near k = (0.71, 0, −0.5)", "conduction_bottom_at": "near k = (0.75, 0, 0.28)", "valence_spin_splitting_meV": 0, "valence_spin_splitting_coefficient_α_eV_Å": 0, "conduction_spin_splitting_meV": 0, "conduction_spin_splitting_coefficient_α_eV_Å": 0}, "measured": ["Measured on AgIn(WO4)2 (phase not stated): band gap 3.12 eV."], "structure": {"cell": {"a": 10.026, "b": 11.815, "c": 5.061, "beta": 90.82}, "sites": [["Ag", "4e", 0, 0.1438, 0.25], ["In", "4e", 0, 0.667, 0.25], ["W", "8f", 0.2455, 0.4113, 0.2579], ["O", "8f", 0.1208, 0.3241, 0.1016], ["O", "8f", 0.1352, 0.1914, 0.6336], ["O", "8f", 0.14, 0.4428, 0.5694], ["O", "8f", 0.1594, 0.0412, 0.0385]], "relaxed_in": "r²SCAN", "starting_structure": "a guess, made by putting other elements into another crystal's structure, and relaxing or resizing it with learned potentials"}, "ground_state": {"method": "r²SCAN", "program": "dft", "energy_above_hull_meV_per_atom": 0, "magnetic_order": "none"}, "notes_on_the_results": {"notes": ["Without the coupling, neither edge is a threefold level that lies clear of the other bands, so no split-off energy is given."]}, "run_times": {"this_property": ["r²SCAN+SOC single point with band energies (24 atoms, 30 k-points, with a search for the band edges over many further k-points): 22 s on 16 vCPUs (AMD EPYC)."]}}